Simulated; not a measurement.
{"formula": "ScAg2", "space_group": "I4/mmm", "property": "relaxed structure and ground state", "method": {"name": "r²SCAN+D3", "program": "dft", "in_general": "The crystal is relaxed with density functional theory in a plane-wave PAW code, using r²SCAN+D3, with spin. That is r²SCAN, a meta-GGA functional, with the D3(BJ) correction for dispersion forces. DFT starts from a learned potential's guess (PET-MAD or PET-OMat) where that lies near the starting structure, and from the starting structure too where the guess goes far. A few collinear magnetic orders are tried wherever a moment survives, and the relaxation keeps the starting symmetry unless such an order lowers it. All this is at 0 K, for perfectly ordered crystals, without zero-point energy, spin–orbit coupling or a Hubbard U. D3 adds an attraction between pairs of atoms, whose strength goes by their elements and their numbers of neighbours. It is used with Becke–Johnson damping and without its three-body term. D4 has one, but its pair terms differ too, since they depend on charges and have other fitted numbers. In the binding between layers, chains or molecules, that difference outweighed the triples in about half of 38 crystals that we compared. For some elements the pairs' strength can change abruptly with the number of neighbours, which put steps of up to 75 meV per atom in the energies of their measured crystals as we scaled the cells. Such steps turned up with Cr, Mn, Fe, Co, Ni, Ge, Mo, Tc, Ru, Pd, In, Sn, W, Re, Tl and Pb, though seldom with some of them."}, "structure": {"cell": {"a": 3.505, "c": 8.857}, "sites": [["Sc", "2a", 0, 0, 0], ["Ag", "4e", 0, 0, 0.3331]], "relaxed_in": "r²SCAN+D3", "starting_structure": "a calculated one from the Materials Project", "before_relaxation": {"space_group": "I4/mmm", "cell": {"a": 3.538, "c": 8.926}, "sites": [["Sc", "2a", 0, 0, 0], ["Ag", "4e", 0, 0, 0.3334]]}}, "values": {"volume_Å3_per_atom": 18.14, "density_g_per_cm3": 7.95, "formation_energy_eV_per_atom": -0.302, "band_gap_eV": 0.0, "magnetic_order": "none"}, "notes_on_the_results": {"notes": ["Relaxed ScAg₂: space group I4/mmm, 3 atoms in the primitive cell, 18.14 Å³ per atom, 7.95 g/cm³", "Neighbours: Sc has 10 Ag (8 at 2.89 and 2 at 2.95 Å) and 4 Sc at 3.51 Å. Ag has 5 Ag (4 at 2.88 and 1 at 2.96 Å) and 5 Sc (4 at 2.89 and 1 at 2.95 Å).", "Formation energy: −0.302 eV per atom, from hcp Sc (space group P6_3/mmc, ferromagnetic in r²SCAN+D3, unlike the real metal; the moments lower it by about 40 meV per atom) and fcc Ag (space group Fm-3m).", "Magnetism: no moments. No lower state came from starting with parallel spins.", "Band gap (r²SCAN+D3): none, so it is a metal. The density of states at the Fermi level, averaged over about 0.1 eV, is 0.36 per eV per atom."]}, "run_times": {"this_calculation": ["r²SCAN+D3 single point, 4 runs (3 atoms): from 4 s (576 k-points, light settings) to 8 s (576 k-points, spin-polarised, light settings) on 4 vCPUs (Intel Xeon), summing to 25 s.", "r²SCAN+D3 relaxation (3 atoms, 864 k-points, 6 steps): 9 s on 4 vCPUs (Intel Xeon).", "r²SCAN+D3 relaxation (3 atoms, 4,000 k-points, 5 steps): 6 s on 16 vCPUs (AMD EPYC).", "r²SCAN+D3 single point with band energies (3 atoms, 864 k-points, bands at 348 k-points): 18 s on 4 vCPUs (Intel Xeon).", "s-dftd3, D3 dispersion energies at several volumes (3 atoms): 2 s on 4 vCPUs (AMD EPYC).", "Together these used 5.2 vCPU-minutes."]}}